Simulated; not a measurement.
{"formula": "KNa2AlO3", "space_group": "Pnma", "property": "relaxed structure and formation energy", "method": {"name": "r²SCAN", "program": "dft", "known_error": "On oxides and halides in our tests, it missed measured formation enthalpies by 0.07 eV per atom and volumes by 1% on average. Its competing phases and elements may have used any of our builds. Put on one zero, their energies agreed within 0.13 meV per atom in nine of ten, but about one magnetic run in fifty ended in another state."}, "notes": ["A learned potential took the relaxation's first steps, and DFT finished it. No distortion of lower symmetry was looked for, except any that an order of spins or orbitals brings, so the crystal may be unstable against one.", "The hull is built from a list of measured and predicted phases of these elements, in the same method. Most of those were relaxed by a learned potential and then loosely by DFT, which in a few left the potential's cell as it was.", "A label such as O1 counts that element's sites, in the structure's order.", "The formation energy is relative to bcc K, bcc Na, fcc Al and O₂ molecules.", "Our list of phases has no other structure of this formula, so none was compared.", "The gap in r²SCAN is typically 20 to 30% too narrow, by our tests."], "values": {"formation_energy_eV_per_atom": -2.242, "energy_above_hull_meV_per_atom": 0, "cohesive_energy_eV_per_atom": 4.4, "band_gap_eV": 3.9, "gap_is_direct": false, "least_direct_gap_eV": 3.94, "density_g_per_cm3": 2.75, "volume_Å3_per_atom": 13.82, "magnetic_order": "none", "dimensions_of_bonding": 3, "is_polar": false, "nearest_neighbours_Å": {"Al–O": 1.75, "Na–O": 2.31, "K–O": 2.7}, "neighbours": {"K": "6 O (4 at 2.70 to 2.74 and 2 at 3.20 Å), 2 Na at 3.11 Å and 4 Al (1 at 3.18, 2 at 3.20 and 1 at 3.28 Å) [3 more O at 3.41 to 3.47 Å]", "Na": "5 O at 2.31 to 2.62 Å", "Al": "4 O (2 at 1.75 and 2 at 1.79 Å) [AlO₄ tetrahedron, angles 107 to 118°]", "O1": "2 Al at 1.79 Å (180° apart), 2 Na at 2.37 Å and 2 K at 2.70 Å", "O2": "1 Al at 1.75 Å, 4 Na (2 at 2.31 and 2 at 2.53 Å) and 1 K at 2.74 Å", "O3": "1 Al at 1.75 Å, 4 Na (2 at 2.33 and 2 at 2.62 Å) and 3 K (1 at 2.72 and 2 at 3.20 Å)"}, "shortest_distances_of_other_pairs_Å": {"Na–Na": 2.89, "Na–Al": 2.96, "K–K": 3.55, "Al–Al": 3.59}, "lowest_mixture_of_other_formulas": [{"formula": "K2NaAlO3", "space_group": "Cmme", "share_of_atoms": 0.5, "formation_energy_eV_per_atom": -2.217, "structure_is_from": "OQMD"}, {"formula": "Na7Al3O8", "space_group": "P-1", "share_of_atoms": 0.257, "formation_energy_eV_per_atom": -2.373, "structure_is_from": "the Materials Project"}, {"formula": "Na8Al2O7", "space_group": "P2_1/c", "share_of_atoms": 0.243, "formation_energy_eV_per_atom": -2.096, "structure_is_by_analogy": true}], "energy_above_that_mixture_meV_per_atom": -14}, "structure": {"cell": {"a": 6.453, "b": 5.893, "c": 10.172}, "sites": [["K", "4c", 0.1504, 0.25, 0.4813], ["Na", "8d", 0.0062, 0.0051, 0.7667], ["Al", "4c", 0.1581, 0.25, 0.005], ["O", "4a", 0, 0, 0], ["O", "4c", 0.2854, 0.25, 0.157], ["O", "4c", 0.3092, 0.25, 0.8617]], "relaxed_in": "r²SCAN", "before_relaxation": {"source": "a guess, made by putting other elements into another crystal's structure, and relaxing or resizing it with learned potentials", "space_group": "Pnma", "cell": {"a": 6.448, "b": 5.903, "c": 10.212}, "sites": [["K", "4c", 0.1498, 0.25, 0.492], ["Na", "8d", 0.0028, 0.0024, 0.7668], ["Al", "4c", 0.1575, 0.25, 0.0024], ["O", "4a", 0, 0, 0], ["O", "4c", 0.2913, 0.25, 0.1518], ["O", "4c", 0.3022, 0.25, 0.8569]]}}, "notes_on_the_results": {"notes": ["Through its 5 O, Na shares edges with 4 Na and 2 Al, and corners with 5 Na (Na–O–Na 123 to 180°) and 2 Al. Through its 4 O, Al shares edges with 4 Na, and corners with 4 Na and 2 Al (Al–O–Al 180°). That count leaves out K.", "No moments survive from a start with parallel spins.", "The band gap is indirect, from the zone-boundary point k = (0.5, 0, 0.5) to Γ. The least direct gap lies at Γ. Here k is in the reciprocal axes of the conventional cell."]}, "run_times": {"relaxation_and_ground_state": ["The learned potential PET-MAD, first guess at the structure, which DFT may not use (28 atoms): 10 s on 4 vCPUs (Intel Xeon).", "r²SCAN single point (28 atoms, 24 k-points, spin-polarised): 35 s on 4 vCPUs (Intel Xeon).", "r²SCAN single point (28 atoms, 108 k-points): 21 s on 16 vCPUs (Intel Xeon).", "r²SCAN relaxation (28 atoms, 24 k-points, 7 steps): 22 s on 16 vCPUs (Intel Xeon).", "r²SCAN single point with band energies, 2 runs (28 atoms, 24 k-points): 19 s (bands at 67 k-points) and 21 s (bands at 26 k-points) on 16 vCPUs (Intel Xeon).", "Together these used 25 vCPU-minutes."]}}